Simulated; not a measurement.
{"formula": "Y2O3", "space_group": "Ia-3", "property": "point defect", "of": {"defect": "Cl on O's site"}, "method": {"name": "HSE06 supercell at one k-point, with the atoms relaxed from where r²SCAN left them after a search in PBEsol, and corrected for its size, with r²SCAN's changes of energy in a larger supercell of 160 atoms", "program": "VASP 6.6.1, with our DFT code for the band gap and the permittivities, and pydefect 0.10.1 for the correction", "known_error": "Twenty donors' levels were 0.13 eV from measured ones on average, but the eight deeper than 0.1 eV were 0.3 off and the worst 1.2; those tests had no larger supercell and no relaxation in the hybrid."}, "notes": ["Only the nearest neighbours are listed, so longer bonds may be left out.", "The remaining notes are on the crystal's structure and ground state.", "The gap in r²SCAN is typically 20 to 30% too narrow, by our tests."], "caution": "Some of these results are doubtful; see the notes after them.", "values": {"host_band_gap_eV": 5.65, "stable_charges": [1, 0, -1], "further_charges_may_be_stable": true, "transition_levels": [{"charges": "+1/0", "above_valence_band_eV": 4.87, "below_conduction_band_eV": 0.78}, {"charges": "0/-1", "above_valence_band_eV": 5.49, "below_conduction_band_eV": 0.16}], "capture_of_a_carrier": {"charge_before": 0, "captures": "hole", "zero_phonon_line_eV": 4.87, "relaxation_energy_eV": 1.2, "mean_phonon_energy_meV": 52, "huang_rhys_factor": 23.2, "classical_barrier_to_nonradiative_capture_eV": 2.82, "emission_peak_if_radiative_eV": 3.68, "emission_width_at_300_K_eV": 0.67}}, "structure": {"cell": {"a": 10.61}, "sites": [["Y", "8a", 0, 0, 0], ["Y", "24d", 0.2826, 0, 0.25], ["O", "48e", 0.0983, 0.1408, 0.6299]], "relaxed_in": "r²SCAN", "starting_structure": "a measured one from the Crystallography Open Database"}, "ground_state": {"method": "r²SCAN", "program": "our DFT code", "energy_above_hull_meV_per_atom": 0, "magnetic_order": "none"}, "notes_on_the_results": {"notes": ["Charges from +1 to −1 were calculated, in a supercell of 80 atoms whose images lie 10.6 Å apart. There, at one mean-value k-point, away from Γ, VASP relaxed 13 defect structures with PBEsol, and then, with r²SCAN, the best at each charge that the defect held. A relaxation stops, often at its first step in the second functional, once it is predicted to gain under 4 meV more in the first or 8 meV in the second, and that gain is counted. One that runs out of steps may have up to 50 meV left. The size correction (after Kumagai and Oba) uses a static permittivity of 12.8.", "VASP then relaxed the perfect cell and four of the defect's structures in HSE06, on the same lattice. The perfect cell's atoms moved by up to 0.01 Å, which gained 0.01 eV, and the defect's structures were given the same moves beforehand. The valence-band top is the perfect cell's highest level, moved by r²SCAN's step from its k-point to the true top, and the gap of 5.7 eV is HSE06's by our DFT code.", "With r²SCAN, VASP also relaxed the states that are stable or nearly so in a larger supercell, of 160 atoms whose images lie 15.0 Å apart, and corrected them likewise. That changed their energies by −0.02 eV at +1, −0.01 eV at 0 and +0.07 eV at −1. HSE06 wasn't run in that cell, and its energies at those charges are given the same changes.", "As the Fermi level rises through the gap, the defect's charge goes from +1 to 0, then −1. (+1/0) lies 4.87 eV above the valence-band top and 0.78 eV below the conduction-band bottom. (0/−1) lies 5.49 eV above the valence-band top and 0.16 eV below the conduction-band bottom.", "Counting from the valence-band top, the study from r²SCAN's energies, in the same gap, has (+1/0) at 4.59 eV. That study's energy at a charge of 0 isn't plain r²SCAN's, whose self-interaction tends to spread a carrier. The trapped electron's energy is taken from its orbital, as calculated in the same structure without that carrier. Not all of that study's levels are settled.", "At a charge of +1, it has 4 Y at 2.52 to 2.76 Å and 3 O at 2.87 to 3.05 Å, where O had 4 Y at 2.25 to 2.33 Å and 2 O at 2.92 Å, and lies 0.3 Å off the site. At a charge of 0, with one unpaired electron and 68% of the atoms' spin on three Y, it has 4 Y at 2.53 to 2.76 Å and 4 O at 2.89 to 3.07 Å, where O had 4 Y at 2.25 to 2.33 Å and 3 O at 2.92 Å, and lies 0.4 Å off the site. At a charge of −1, it has 4 Y at 2.52 to 2.75 Å and 3 O at 2.90 to 3.05 Å, where O had 4 Y at 2.25 to 2.33 Å and 2 O at 2.92 Å, and lies 0.3 Å off the site.", "The defect's own relaxation in HSE06 gained 0.01 eV at +1, 0.01 eV at 0 and 0.01 eV at −1. With self-interaction taken out, the study in r²SCAN traps an electron 1.06 eV from the conduction-band bottom, at a charge of 0. Methods can differ by half an eV or more on such a carrier, even on one structure.", "At a charge of 0 the defect can capture a hole from the valence-band top, which frees 4.87 eV. The atoms then move, by 2.8 amu^½ Å in mass-weighted distance, and give 1.20 eV to phonons, so the emission peaks at 3.68 eV. Of that relaxation, 0.23 eV is the correction for the cell's size, mostly for the ions' polarisation beyond it. The motion and its forces are only those within the cell. By the forces that set off that motion, the phonons' mean energy is 52 meV, and so the Huang–Rhys factor is 23. That makes the band 0.58 eV wide at half its height in the cold, and 0.67 eV at 300 K. The two states' parabolas cross 2.8 eV up, which is the classical barrier to capture without light. Any error in HSE06's gap passes into these energies. Stiff modes rule the phonons' mean energy, so the Huang–Rhys factor is a lower bound. In our one test, HSE06 put the emission of C in GaN 0.6 eV too low.", "No starting structure put a second electron into the first one's distortion, so a state with two may lie lower than any here, which would deepen its level or add one.", "In the study in r²SCAN, the last electron at a charge of −1 is bound hardly more deeply, if at all, than one that traps itself in the perfect crystal, which gains perhaps 0.41 eV with its self-interaction avoided. So it may belong or pass to the host, and that charge may not be stable. HSE06 often makes so wide a gap too narrow, by a few tenths of an eV or, in the widest, by over 2 eV, so levels may lie further from one edge or both than is given, and one just inside the true gap may be missed.", "The remaining notes are on the crystal's structure and ground state.", "Only estimates put some other structures of this formula higher, so one may still be lower. They rest partly on a stored DFT result in ABINIT's r²SCAN, shifted by a fit to the scale of our DFT code's r²SCAN, and partly on structures that a learned potential relaxed, and DFT didn't."]}, "run_times": {"this_property": ["Our DFT code, r²SCAN single point (40 atoms, 3×3×3 k-mesh): 11 s on 4 vCPUs (Intel Xeon 6975P-C).", "Our DFT code, HSE06 single point with band energies (40 atoms, 2×2×2 k-mesh, bands at 2 k-points): 1.7 min on 16 vCPUs (AMD EPYC).", "Our DFT code, r²SCAN single point with band energies (40 atoms, 32 k-points, bands at 4 k-points): 79 s on 4 vCPUs (AMD EPYC 7R43).", "Our DFT code, r²SCAN DFPT Γ-point phonons, permittivity and Born charges with their ground state (40 atoms, 3×3×3 k-mesh, further k-points of its own for the field's response): 6 s on one H100 GPU.", "pydefect, finite-size charge corrections, 26 runs: 2 to 3 s each on 4 vCPUs, summing to 61 s.", "Its runs, timed or not, include those on the perfect crystal, and the semilocal search for the defect's structures."]}}